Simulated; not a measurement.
{"material": "ZnO with Na on 8.33% of the cation sites and compensating vacancies on 4.17% of the O sites, stress-free", "wanted": "its permittivity, stiffness and piezoelectric constants", "series": ["ZnO with 2n Na on cation sites and n anion vacancies, in a cell of 48 formula units, stress-free: the number n changes"], "method": "Plane-wave PAW DFT in our DFT code, at 0 K, in a neutral periodic cell of 48 formula units, Zn44Na4O46, with a smooth cutoff centred at 570 eV (510 in HSE06). Structures were searched with the learned potential PET-MAD, and relaxed on the forces of r²SCAN+rVV10. The cations are in one fixed quasi-random arrangement. Vacancies and guest anions are on the lowest sites that a search of the stress-free phase found. The cell's a and c are relaxed, and it keeps its hexagonal shape. Values in r²SCAN, PBEsol, LDA and HSE06 are each relaxed again in that functional, on its own lattice. Gaps are between the last filled and the first empty level on four k-points that include Γ, after a search for lower electronic states. Optical permittivities and Born charges are by perturbation theory, on k-points that our DFT code refines. The ions' harmonic response, the stiffness and the Berry phases are by finite differences on a shifted 2×2×2 k-mesh, and in HSE06 on those four points.", "definitions": "Permittivities are relative and at fixed strain, stiffnesses are at fixed field, and piezoelectric constants are the proper ones. All are those of one domain, with no part from moving walls, hopping defects or a change of phase. Axis 3 is c, from a cation to the anion that it bonds along c, and the tensors are averaged about it. d33f = e33/C33 and e31f = e31 − e33·C13/C33 are a clamped film's, kt² = e33²/(e33² + ε₀·ε33·C33), and the sound speed is the longitudinal one at open circuit. The effective polar frequency is that at which one vibration with all the Born charges' strength would give the ions' part of the permittivity. The shifts are means along axis 3, for a field or a strain along it, and linearity is tested only there. Coordinations are Hoppe's effective ones.", "known_errors": ["Mean errors of r²SCAN+rVV10 against measurements at room temperature, with marks that were set beforehand: undoped wurtzites' stiffness, 5% on 15 values (mark 10%); undoped wurtzites' piezoelectric constants, 17% on 6 values (mark 20%); undoped wurtzites' static permittivity, 8% on 5 values (mark 15%); d33 in wurtzite alloys other than AlScN, 57% on 4 values (mark 30%), which misses; their gain in d33, 37% on 6 changes with doping (mark 50%); wurtzites' optical permittivity, 12% on 11 values (mark 10%) and 37% on 5 changes with doping (mark 50%), which misses.", "For ZnO and its alloys alone, the sizes were off by these amounts: static permittivity +12 to +18% (2 values); constants e +9 to +43% (3 values); constants d +71 to +122% (2 values); stiffness −19 to +14% (5 values); optical permittivity +13 to +20% (7 values).", "Most alloys' measured values are films' or resonators', and laboratories differ by up to about half, so that error may not all be the method's. Strained films, GaN's piezoelectric constants and hosts other than AlN, GaN and ZnO weren't checked against measurements.", "Against denser k-meshes, in three alloys, the semilocal permittivities, stiffnesses and e33 moved by 0.2% at most, and the shears' e by under 2%.", "In 8 polar cells VASP, along our DFT code's patterns of shifts, differed on average by 12.6% in the ions' part of ε33, 1.2% in e33 and 0.3% in C33.", "In 12 nitride alloys, the standard deviation between two or three quasi-random arrangements was 0 to 8% in e33, 1 to 12% in d33f and 0 to 5% in ε33."], "doubts": ["Some of these results are doubtful; see the notes after them."], "phases": {"wurtzite": {"static_permittivity_33": {"r²SCAN+rVV10": 9.28, "r²SCAN": 9.31, "PBEsol": 10.51, "LDA": 9.89, "HSE06": 8.61}, "static_permittivity_11": {"r²SCAN+rVV10": 8.55, "r²SCAN": 8.57, "PBEsol": 9.74, "LDA": 9.19, "HSE06": 7.86}, "optical_permittivity_33": {"r²SCAN+rVV10": 4.39, "r²SCAN": 4.31, "PBEsol": 5.22, "LDA": 5.07, "HSE06": 3.64}, "optical_permittivity_11": {"r²SCAN+rVV10": 4.32, "r²SCAN": 4.24, "PBEsol": 5.15, "LDA": 5.0, "HSE06": 3.58}, "e33_C_per_m2": {"r²SCAN+rVV10": 1.21, "r²SCAN": 1.14, "PBEsol": 1.12, "LDA": 1.2, "HSE06": 1.03}, "e31_C_per_m2": {"r²SCAN+rVV10": -0.57, "r²SCAN": -0.54, "PBEsol": -0.54, "LDA": -0.58, "HSE06": -0.48}, "e15_C_per_m2": {"r²SCAN+rVV10": -0.48, "r²SCAN": -0.45, "PBEsol": -0.45, "LDA": -0.48, "HSE06": -0.39}, "d33_pm_per_V": {"r²SCAN+rVV10": 14.1, "r²SCAN": 12.8, "PBEsol": 12.8, "LDA": 12.9, "HSE06": 10.5}, "d31_pm_per_V": {"r²SCAN+rVV10": -6.9, "r²SCAN": -6.3, "PBEsol": -6.4, "LDA": -6.5, "HSE06": -5.1}, "d15_pm_per_V": {"r²SCAN+rVV10": -16.0, "r²SCAN": -14.3, "PBEsol": -15.0, "LDA": -15.5, "HSE06": -11.0}, "d33f_pm_per_V": {"r²SCAN+rVV10": 6.92, "r²SCAN": 6.52, "PBEsol": 6.54, "LDA": 6.39, "HSE06": 5.8}, "e31f_C_per_m2": {"r²SCAN+rVV10": -1.2, "r²SCAN": -1.11, "PBEsol": -1.1, "LDA": -1.19, "HSE06": -0.96}, "thickness_coupling_kt2_percent": {"r²SCAN+rVV10": 9.2, "r²SCAN": 8.3, "PBEsol": 7.3, "LDA": 8.0, "HSE06": 7.3}, "C33_GPa": {"r²SCAN+rVV10": 175, "r²SCAN": 175, "PBEsol": 172, "LDA": 188, "HSE06": 177}, "C11_GPa": {"r²SCAN+rVV10": 165, "r²SCAN": 165, "PBEsol": 159, "LDA": 173, "HSE06": 169}, "C12_GPa": {"r²SCAN+rVV10": 104, "r²SCAN": 100, "PBEsol": 96, "LDA": 107, "HSE06": 96}, "C13_GPa": {"r²SCAN+rVV10": 91, "r²SCAN": 88, "PBEsol": 85, "LDA": 95, "HSE06": 83}, "C44_GPa": {"r²SCAN+rVV10": 30, "r²SCAN": 31, "PBEsol": 30, "LDA": 31, "HSE06": 36}, "sound_speed_along_c_km_per_s": {"r²SCAN+rVV10": 6.01, "r²SCAN": 6.02, "PBEsol": 5.92, "LDA": 6.09, "HSE06": 6.06}, "gap_eV": {"r²SCAN+rVV10": 0.99, "r²SCAN": 1.05, "PBEsol": 0.59, "LDA": 0.63, "HSE06": 2.27}, "lattice_constants_A": {"r²SCAN+rVV10": [3.256, 5.237], "r²SCAN": [3.268, 5.254], "PBEsol": [3.263, 5.256], "LDA": [3.219, 5.193], "HSE06": [3.284, 5.267]}, "what_explains_them_in_r²SCAN+rVV10": {"c_over_a": 1.608, "mean_u": 0.3847, "least_and_most_buckling_of_a_column_A": [-0.01, 0.72], "volume_per_cation_site_A3": 24.05, "density_g_per_cm3": 5.33, "by_element": {"Zn": {"coordination": 3.9, "bond_A": 1.96, "bader_charge_e": 1.27, "born_charge_11_33_e": [2.03, 2.1], "shift_against_O_pm_per_MV_per_cm": 0.32, "shift_against_O_pm_per_percent_of_strain": 1.3}, "Na": {"coordination": 3.4, "bond_A": 2.195, "bader_charge_e": 0.86, "born_charge_11_33_e": [1.07, 1.05], "shift_against_O_pm_per_MV_per_cm": 0.48, "shift_against_O_pm_per_percent_of_strain": 1.52}, "O": {"coordination": 3.9, "bond_A": 1.968, "bader_charge_e": -1.29, "born_charge_11_33_e": [-2.03, -2.1]}}, "vacancies'_and_guest_anions'_sites": [{"what": "anion vacancy", "bonded_sites": ["Na", "Zn", "Zn", "Zn"], "nearest_dopant_A": 2.0, "nearest_vacancy_A": 3.2}, {"what": "anion vacancy", "bonded_sites": ["Na", "Na", "Zn", "Zn"], "nearest_dopant_A": 2.0, "nearest_vacancy_A": 3.2}], "effective_polar_frequency_11_33_per_cm": [390, 375], "ions'_part_of_the_permittivity_33": {"linear": 4.89, "between fields of ±1 MV/cm": 4.89}, "with_the_ions_clamped": {"e33_C_per_m2": -0.57, "C33_GPa": 285}, "ions'_part_of_e33_C_per_m2": {"linear": 1.77, "between strains of ±0.5%": 1.78}}}}, "changes": {"from": "ZnO, stress-free", "the wurtzite phase's static permittivity along c": {"r²SCAN+rVV10": -0.24, "r²SCAN": -0.34, "PBEsol": -0.35, "LDA": -0.22, "HSE06": -0.43, "methods_agree_on_the_sign": "yes"}, "the wurtzite phase's e33, in C/m²": {"r²SCAN+rVV10": -0.12, "r²SCAN": -0.12, "PBEsol": -0.13, "LDA": -0.12, "HSE06": -0.13, "methods_agree_on_the_sign": "yes"}, "the wurtzite phase's d33 with its plane clamped, in pm/V": {"r²SCAN+rVV10": 0.97, "r²SCAN": 0.81, "PBEsol": 0.79, "LDA": 0.88, "HSE06": 0.5, "methods_agree_on_the_sign": "yes"}, "the wurtzite phase's thickness coupling kt², in %": {"r²SCAN+rVV10": 0.6, "r²SCAN": 0.5, "PBEsol": 0.4, "LDA": 0.5, "HSE06": 0.2, "methods_agree_on_the_sign": "yes"}, "the wurtzite phase's C33, in GPa": {"r²SCAN+rVV10": -48, "r²SCAN": -46, "PBEsol": -45, "LDA": -51, "HSE06": -42, "methods_agree_on_the_sign": "yes"}}, "r²SCAN+rVV10_structure_of_the_wurtzite_phase": {"cell_A": [[9.769, 0.0, 0.0], [0.0, 11.28, 0.0], [0.0, 0.0, 10.475]], "fractional_positions": {"Zn": "0.9994 0.0004 0.0004; 0.1668 0.2470 0.0050; 0.0031 0.1654 0.2533; 0.1598 0.4149 0.2555; 0.0009 0.9973 0.4978; 0.1655 0.2519 0.5016; 0.9968 0.1619 0.7511; 0.1207 0.3965 0.7676; 0.9956 0.5034 0.0066; 0.1616 0.7497 0.0036; 0.9975 0.6683 0.2528; 0.1634 0.9138 0.2472; 0.0071 0.4997 0.5001; 0.1659 0.7461 0.4950; 0.9962 0.6677 0.7507; 0.1615 0.9203 0.7509; 0.3323 0.9965 0.0018; 0.5008 0.2407 0.9977; 0.3318 0.1667 0.2499; 0.5013 0.4114 0.1864; 0.5053 0.2086 0.5145; 0.3319 0.1611 0.7544; 0.3236 0.5064 0.0096; 0.5010 0.7522 0.0006; 0.3323 0.6748 0.2567; 0.4990 0.9183 0.2490; 0.4983 0.7562 0.4992; 0.3303 0.7115 0.7601; 0.5025 0.9260 0.7494; 0.6678 0.9984 0.0010; 0.8351 0.2492 0.0040; 0.6707 0.1642 0.2493; 0.8347 0.4131 0.2522; 0.6709 0.9952 0.4979; 0.8387 0.2474 0.5031; 0.6692 0.1670 0.7524; 0.8234 0.4160 0.7540; 0.6737 0.5048 0.0027; 0.8351 0.7531 0.0005; 0.8364 0.9184 0.2475; 0.7129 0.5207 0.5158; 0.8349 0.7560 0.4993; 0.6679 0.6714 0.7505; 0.8325 0.9176 0.7497", "Na": "0.3243 0.0002 0.4926; 0.4876 0.4197 0.7682; 0.3673 0.4808 0.4408; 0.6648 0.6723 0.2501", "O": "0.0015 0.0043 0.1868; 0.1660 0.2517 0.1906; 0.0026 0.1649 0.4427; 0.1598 0.4129 0.4416; 0.9976 0.0005 0.6882; 0.1666 0.2490 0.6934; 0.0011 0.1681 0.9390; 0.1648 0.4172 0.9434; 0.9986 0.5002 0.1925; 0.1645 0.7463 0.1885; 0.9945 0.6628 0.4425; 0.1463 0.9044 0.4303; 0.9942 0.5004 0.6911; 0.1601 0.7509 0.6881; 0.9996 0.6647 0.9379; 0.1646 0.9143 0.9409; 0.3289 0.0022 0.1909; 0.5022 0.2408 0.1896; 0.3374 0.1941 0.4335; 0.3298 0.9973 0.7040; 0.4985 0.2400 0.6914; 0.3311 0.1655 0.9432; 0.4950 0.4171 0.9787; 0.3309 0.5002 0.2034; 0.4806 0.7598 0.1806; 0.3359 0.6719 0.4440; 0.5139 0.9154 0.4337; 0.5014 0.7551 0.6933; 0.3305 0.6655 0.9358; 0.5009 0.9186 0.9388; 0.6683 0.0003 0.1881; 0.8373 0.2472 0.1919; 0.6743 0.1661 0.4394; 0.8362 0.4123 0.4424; 0.6697 0.0027 0.6879; 0.8350 0.2513 0.6922; 0.6702 0.1664 0.9404; 0.8353 0.4153 0.9410; 0.6725 0.4878 0.1899; 0.8503 0.7597 0.1827; 0.6659 0.6703 0.4592; 0.8350 0.9181 0.4368; 0.6689 0.5056 0.6919; 0.8345 0.7528 0.6907; 0.6673 0.6683 0.9400; 0.8340 0.9190 0.9371"}}, "notes_on_the_results": {"doubts": ["In PBEsol the wurtzite phase's gap is under 0.6 eV, where a functional's error in the gap can weigh heavily on the responses."]}, "run_times": ["one phase's search with PET-MAD, and its r²SCAN+rVV10 relaxations in our DFT code, 2 runs (94 atoms): 466 to 1,443 s each on 8 vCPUs (AMD EPYC, Intel Xeon).", "r²SCAN+rVV10 relaxations and responses to fields and strains, for 1 phase, in our DFT code (94 atoms): 3,248 s on 16 vCPUs (AMD EPYC).", "the phases relaxed again in r²SCAN, in our DFT code, with steps from PET-MAD (94 atoms): 80 s on 8 vCPUs (Intel Xeon).", "r²SCAN relaxations and responses to fields and strains, for 1 phase, in our DFT code (94 atoms): 3,877 s on 16 vCPUs (Intel Xeon).", "the phases relaxed again in PBEsol, in our DFT code, with steps from PET-MAD (94 atoms): 56 s on 8 vCPUs (Intel Xeon).", "PBEsol relaxations and responses to fields and strains, for 1 phase, in our DFT code (94 atoms): 5,101 s on 16 vCPUs (Intel Xeon).", "the phases relaxed again in LDA, in our DFT code, with steps from PET-MAD (94 atoms): 47 s on 8 vCPUs (Intel Xeon).", "LDA relaxations and responses to fields and strains, for 1 phase, in our DFT code (94 atoms): 4,809 s on 16 vCPUs (Intel Xeon).", "HSE06 relaxations and responses to fields and strains, for 1 phase, in our DFT code (94 atoms): 224 s on one H100."]}